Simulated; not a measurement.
{"formula": "CsGe", "space_group": "I4_1/acd", "property": "effective masses", "method": {"name": "r²SCAN without spin–orbit coupling or phonons, as the bare bands' conductivity masses, averaged over each edge's carriers at 300 K", "program": "The DFT code and BoltzTraP2 26.3.1", "known_error": "In our tests against HSE06 with spin–orbit coupling, r²SCAN's mean masses were 8% off for the electrons of 12 semiconductors and 13% off for the holes of nine, which were mostly too light."}, "notes": ["A carrier's mass is the harmonic mean over directions.", "The distance to the next band is the least at one k-point, among the states within 0.1 eV of the edge.", "A density-of-states mass gives the effective density of states at 300 K, and can lie under the conductivity mass where a band isn't parabolic.", "Coordinates of k are in the reciprocal axes of the conventional cell.", "The remaining notes are on the crystal's structure and ground state.", "A real form can lie above another if it is made at high pressure or temperature. DFT can also misrank two forms, as r²SCAN puts rutile above anatase, and hcp Co above bcc.", "The gap in r²SCAN is typically 20 to 30% too narrow, by our tests."], "caution": "Some of these results are doubtful; see the notes after them.", "structure": {"origin_choice": 2, "cell": {"a": 11.542, "c": 18.755}, "sites": [["Cs", "16e", 0.1422, 0, 0.25], ["Cs", "16f", 0.1199, 0.3699, 0.125], ["Ge", "32g", 0.0586, 0.1552, 0.4232]], "relaxed_in": "r²SCAN", "starting_structure": "a calculated one from the Materials Project"}, "values": {"electron_mass_mₑ": 0.65, "electron_masses_by_direction_mₑ": {"in the ab plane": 0.66, "along c": 0.63}, "electron_density_of_states_mass_mₑ": 1.0, "effective_density_of_conduction_states_at_300_K_per_cm3": 2.7e+19, "conduction_bottom_at": "zone-boundary point k = (0, 0, 1)", "distance_to_the_next_conduction_band_eV": 0.0, "hole_mass_mₑ": 1.5, "hole_masses_by_direction_mₑ": {"in the ab plane": 1.6, "along c": 1.5}, "hole_density_of_states_mass_mₑ": 1.3, "effective_density_of_valence_states_at_300_K_per_cm3": 3.7e+19, "valence_top_at": "Γ", "distance_to_the_next_valence_band_eV": 0.08}, "ground_state": {"method": "r²SCAN", "program": "dft", "energy_above_hull_meV_per_atom": 12, "magnetic_order": "none"}, "notes_on_the_results": {"notes": ["Two bands meet at the conduction bottom, to within 5 meV.", "HSE06 puts the conduction bottom at Γ, so the electrons' masses may differ from these.", "The remaining notes are on the crystal's structure and ground state.", "The crystal lies 12 meV per atom above another structure of this formula, a measured one (COD 8102919) in space group P-43n."]}, "run_times": {"this_property": ["r²SCAN single point with band energies, 6 runs (32 atoms, 2×2×2 k-mesh): from 20 s (bands at 12 k-points) to 94 s (bands at 320 k-points) on 16 vCPUs, summing to 5.7 min.", "r²SCAN single point with band energies (32 atoms, 2×2×2 k-mesh, bands at 1 k-point): 21 s on 4 vCPUs (Intel Xeon).", "BoltzTraP2, band interpolation and Boltzmann transport (32 atoms, 12 bands, 326 irreducible k-points): 6 s on 4 vCPUs (AMD EPYC).", "Together these used 93 vCPU-minutes."]}}